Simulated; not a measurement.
{"title": "A matched pair for the selective deposition of SiGe or Ge: GeCl₄, with no inhibitor, on bare Ge and on SiO₂", "precursor": "GeCl₄ [germanium tetrachloride]", "series": ["Selective deposition: GeCl₄ [germanium tetrachloride], with no inhibitor, on two surfaces. The first is each member in turn, and the second is amorphous SiO₂ with 4.1 OH per nm²", "Selective deposition: each precursor, with no inhibitor, on two surfaces. The first is bare Ge(100), with buckled dimers (p(2×2)), and the second is amorphous SiO₂ with 4.1 OH per nm²"], "method": "Plane-wave PAW DFT, on periodic slabs. Learned potentials quenched any glass and proposed the poses and paths, and r²SCAN+rVV10 refined the lowest, so it gives the structures, bond lengths and charges. The other functionals' energies are single points on those structures, with hybrids only where the slab has a gap. A lower pose or path may exist, and only a few sorts of first reaction were searched.", "known_errors": "Such calculations failed our test of whether they predict a measured selectivity. A kinetic rule, which we fixed beforehand, turned their energies into a call of growth on one surface, on the other, or with no selectivity. It was right for 22 of 50 published cases (44%), where always saying “no selectivity” is right for 25. Of the 25 selective cases it got 6 and had 3 backwards, and it called 9 of the other 25 selective. Where all the functionals agreed it was right for 19 of 38. On 24 further cases it got 11, as does that same guess. This tests the slabs, the energies and that rule together, and says nothing of any one energy's accuracy. The simpler comparisons of rates that are given here weren't tested themselves, and neither they nor the methods' agreement should be read as a forecast of whether or where a film grows. Each surface is one small, ideal patch, which is taken to stay as it is. A rate is that of the most reactive site that was found, however scarce, so a face with few such sites can seem as reactive as one with many. Steps, grain boundaries, dirt, later reactions, the precursor's decomposition in the gas and the growth of nuclei are left out, so a ratio of first steps' rates isn't a film's selectivity. This method's transition states missed our check against measurements: r²SCAN+rVV10 put 18 of 19, mostly of small molecules on silicon and metals, lower against the gas than experiments do, and was off by 0.38 eV on average (76% of their mean size, or 3.7 decades in a rate at 250 °C), and rev-vdW-DF2 by 0.30 eV (59%). A second check judged r²SCAN+rVV10's mean errors by pass marks that we fixed beforehand. Its measurements are mostly of small molecules, and its desorptions mostly of weakly bound ones, near 200 K. The 55 free-energy barriers to desorption from metals were 22% off, mostly too high, which passes, but is no better than guessing one value for all (rev-vdW-DF2 was 30% off, mostly too low, and misses). Without Au and Ag r²SCAN+rVV10's error is 32%, which would miss. The 31 on bare oxides and graphite were 18% off, which passes (rev-vdW-DF2 was 29% off, and misses). The 20 prefactors of desorption were 1.5 decades off, mostly too high, which only just passes, but is no better than guessing one value for all. The 16 free-energy barriers to a first reaction on metals were 26% off, mostly too low, which misses (rev-vdW-DF2 was 26% off, mostly too low, and misses). The 14 free-energy barriers to a layer's decomposition on metals were 51% off, mostly too high, which misses, and is no better than guessing one value for all (rev-vdW-DF2 was 50% off, and misses). The worst was four times too high, in a perfect layer that left its fragments no free site, and 3 more layers gave no value. The 10 chances that a precursor reacts at a collision were 4.2 decades off, too high in 8, which misses, and is no better than guessing one value for all (rev-vdW-DF2 was 4.0 decades off, too high in 8, and misses). About half of those references are our estimates from the dose that saturates a face, whereas the calculation is for its best site. The 12 chances that H₂ or CH₄ reacts at a collision with a metal were 1.6 decades off, too high in 12, which passes (rev-vdW-DF2 was 1.0 decades off, too high in 10, and passes). The 43 full layers' densities were 27% off, which misses. On metals the outcome was right for 42 of 43 molecules that react on heating, and 18 of 27 that leave whole, which misses. Another 5 of its slowest cases hadn't ended. No rate was checked for a precursor of Mo, Ru or Hf, on a native oxide, or for any precursor on a layer. The SiO₂ slab isn't in its lowest form. The values here count from the slab as it was prepared, unless they say otherwise.", "definitions": "Energies are electronic ones, in eV, with no zero-point term. A binding energy, a top and a reaction energy count from the surface and the molecule apart, and are negative where they lie lower. A reaction's top is its highest saddle, or what stands in for one, and its products may lie higher still. Its barrier is that top above the whole molecule's bound state, as it's given. No barrier was searched between that state and the gas or a path's start, so the desorption barrier is taken as the binding's size. A reaction's values are those of the site where its path was followed, and its product may lie lower at another. A table of the fastest reaction's rates takes each method's own fastest at each temperature. A star marks what is bound to the surface, and ·H a molecule or ligand that has taken up a hydrogen.", "rates": {"about": "Rates are by transition-state theory, from each named method's energies on r²SCAN+rVV10's structures, with a value for each temperature. The spread is the range of the methods' logarithms. rev-vdW-DF2 and optB88-vdW are close kin, so their agreement shows little. Gases are ideal, with their translation, rigid rotation, symmetry number and spin. Calculated vibrations are r²SCAN+rVV10's harmonic ones, of the whole molecule and of the surface's light atoms that it engages. A small imaginary one counts as real, and any under 50 cm⁻¹ is raised to that. Every site is taken to cover 0.2 nm², to match the calculated one, to ignore its neighbours and to trap each molecule that strikes it while it's empty. Desorption follows from that by detailed balance. “At once” marks a constant over kT/h, about 10¹³ s⁻¹, where this theory fails and no spread is given. A reaction's rate is how fast an unreacted site is converted for good, if that were its only reaction. A product can fall back until its by-product leaves, or until a further step uses it up, which is assumed to take a second. Only the time that a site spends unreacted is counted, so a rate can exceed that step's. The rate includes the wait for a molecule, so it can't exceed the collisions, and methods that all reach that limit may still differ on the barrier. Tunnelling, other conformers and a weakly bound molecule's free gliding are left out, so the spread isn't the whole error. These are single steps on an ideal face, and not rates of growth.", "celsius": [400, 500, 600], "pressures_Pa": {"precursor": 10}}, "surfaces": {"bare Ge": {"is": "bare Ge(100), with buckled dimers (p(2×2))", "note": "The p(2×2) buckling stands in for the real face's closely related c(4×2).", "slab's_band_edges_from_the_vacuum_eV": {"r²SCAN+rVV10": {"highest_filled": -5.0, "lowest_empty": -4.58}, "HSE06-D3(BJ)": {"highest_filled": -5.1, "lowest_empty": -4.34}}}, "SiO₂": {"is": "amorphous SiO₂ with 4.1 OH per nm²", "note": "This is one patch of 1.5 nm² of one glass, whose sites differ from each other and from other patches'. It has strained small rings, and hollows about 5 Å deep.", "its_form_here": "These are the values of another form of the surface, 0.02 eV below the prepared one in r²SCAN+rVV10, to which it relaxed once a molecule was taken off.", "slab's_band_edges_from_the_vacuum_eV": {"r²SCAN+rVV10": {"highest_filled": -7.93, "lowest_empty": -1.73}, "HSE06-D3(BJ)": {"highest_filled": -8.87, "lowest_empty": -1.55}}}}, "precursor_on_the_clean_surfaces": {"bare Ge": {"cell": "1.28 nm², 72 atoms before the gas, 2×2 k-points and 510 eV", "doubts": ["Scissions were searched for within a row of dimers. One across the trough between two rows is given only if a pose fell that way, and its top might be lower, as one molecule's was by 0.25 eV."], "whole_molecule": {"held_by": "no bond or hydrogen bond, going by distances", "shortest_distances_Å": {"its Cl to the face's Ge": 3.18}, "binding_energy_eV": {"r²SCAN+rVV10": -0.47, "rev-vdW-DF2": -0.42, "optB88-vdW": -0.56, "HSE06-D3(BJ)": -0.66, "spread": "0.24 eV (51%)"}, "vibrations": "calculated", "desorption": {"log10_rate_constant_per_second": {"r²SCAN+rVV10": [13.0, "at once", "at once"], "rev-vdW-DF2": ["at once", "at once", "at once"], "optB88-vdW": [12.3, 12.7, 13.0], "HSE06-D3(BJ)": [11.6, 12.1, 12.4]}}}, "fastest_reaction_by_r²SCAN+rVV10_at_500_C": {"equation": "GeCl₄ → GeCl₃* + Cl*", "sort": "scission of its Ge–Cl bond", "lengths_at_its_top_Å": {"Ge–Cl, parting": 2.21, "Ge–Ge, forming": 3.33, "Cl–Ge, forming": 2.65}, "barrier_eV": {"r²SCAN+rVV10": 0.21, "rev-vdW-DF2": 0.2, "optB88-vdW": 0.23, "HSE06-D3(BJ)": 0.26, "spread": "0.06 eV (29%)"}, "top_eV": {"r²SCAN+rVV10": -0.26, "rev-vdW-DF2": -0.22, "optB88-vdW": -0.33, "HSE06-D3(BJ)": -0.4, "spread": "0.18 eV (69%)"}, "reaction_energy_eV": {"r²SCAN+rVV10": -2.48, "rev-vdW-DF2": -2.29, "optB88-vdW": -2.46, "HSE06-D3(BJ)": -2.66, "spread": "0.37 eV (15%)"}, "vibrations": "calculated", "log10_prefactor_per_second_at_500_C": 12.2}, "log10_rate_of_the_fastest_reaction_per_site_per_second": {"r²SCAN+rVV10": [1.8, 1.6, 1.5], "rev-vdW-DF2": [1.4, 1.3, 1.0], "optB88-vdW": [2.3, 2.1, 1.8], "HSE06-D3(BJ)": [2.8, 2.5, 2.3], "spread": [1.4, 1.2, 1.3]}}, "SiO₂": {"cell": "1.45 nm², 101 atoms before the gas, 1×1 k-points and 540 eV", "whole_molecule": {"held_by": "1 hydrogen bond between its Cl and the face's H", "shortest_distances_Å": {"its Cl to the face's H": 2.28}, "bader_charge_of_the_bound_molecule_e": 0.04, "binding_energy_eV": {"r²SCAN+rVV10": -0.61, "rev-vdW-DF2": -0.56, "optB88-vdW": -0.81, "HSE06-D3(BJ)": -0.77, "ωB97M-V": -0.64, "spread": "0.25 eV (41%)"}, "vibrations": "calculated", "desorption": {"log10_prefactor_per_second_at_500_C": 15.5, "log10_rate_constant_per_second": {"r²SCAN+rVV10": [12.2, 12.6, 12.9], "rev-vdW-DF2": [12.6, 13.0, 13.2], "optB88-vdW": [10.7, 11.3, 11.8], "HSE06-D3(BJ)": [11.0, 11.6, 12.0], "ωB97M-V": [12.0, 12.4, 12.8], "spread": [1.9, 1.7, 1.4]}}}, "fastest_reaction_by_r²SCAN+rVV10_at_500_C": {"equation": "O–H* + GeCl₄ → O–GeCl₃* + HCl", "sort": "exchange of its Cl with the face's O–H", "lengths_at_its_top_Å": {"O–H, parting": 0.99, "Ge–Cl, parting": 2.64, "H–Cl, forming": 2.06, "Ge–O, forming": 1.89}, "barrier_eV": {"r²SCAN+rVV10": 0.99, "rev-vdW-DF2": 1.03, "optB88-vdW": 1.16, "HSE06-D3(BJ)": 1.19, "ωB97M-V": 1.14, "spread": "0.20 eV (20%)"}, "top_eV": {"r²SCAN+rVV10": 0.38, "rev-vdW-DF2": 0.47, "optB88-vdW": 0.35, "HSE06-D3(BJ)": 0.41, "ωB97M-V": 0.5, "spread": "0.15 eV (39%)"}, "reaction_energy_with_the_by_product_in_the_gas_eV": {"r²SCAN+rVV10": 0.16, "rev-vdW-DF2": 0.21, "optB88-vdW": 0.1, "HSE06-D3(BJ)": 0.11, "ωB97M-V": 0.09, "spread": "0.12 eV (75%)"}, "desorption_barrier_of_the_by_product_eV": {"r²SCAN+rVV10": 0.38, "rev-vdW-DF2": 0.32, "optB88-vdW": 0.38, "HSE06-D3(BJ)": 0.36, "ωB97M-V": 0.32, "spread": "0.06 eV (16%)"}, "vibrations": "calculated", "log10_prefactor_per_second_at_500_C": 11.5}, "log10_rate_of_the_fastest_reaction_per_site_per_second": {"r²SCAN+rVV10": [-3.1, -2.7, -2.4], "rev-vdW-DF2": [-3.8, -3.3, -3.0], "optB88-vdW": [-2.9, -2.5, -2.2], "HSE06-D3(BJ)": [-3.4, -2.9, -2.6], "ωB97M-V": [-4.0, -3.5, -3.1], "spread": [1.1, 1.0, 0.9]}}}, "comparison": {"about": "These are calculated steps on ideal slabs, and no forecast of whether or where a film grows, even where the methods agree. A rule that we built on such steps called 22 of 50 published cases of selective deposition rightly (44%), where always saying “no selectivity” gets 25. What follows comes from the same states as the rates above. The precursor's uptake is how often an empty site gains it for at least a second. Where the bound molecule stays that long, every collision is assumed to count, less any that a calculated saddle before that state turns back. Otherwise it's the collisions times the chance of its likeliest reaction that leaves its central atom there. It has a range where a product can fall back or carry that atom off, or where the whole molecule, if it ignored its neighbours, would fill most sites but leaves within a second, as the further step that uses that state up takes a second or no time. Where r²SCAN+rVV10 has a by-product leave within that second, its calculated exit is the further step, and gives no range.", "log10_of_the_precursor's_uptake_on_bare Ge_over_that_on_SiO₂": {"r²SCAN+rVV10": [4.9, 4.3, 3.9], "rev-vdW-DF2": [5.2, 4.7, 3.9], "optB88-vdW": [5.2, 4.6, 4.0], "HSE06-D3(BJ)": [6.2, 5.5, 4.9], "spread": [1.3, 1.2, 1.0]}, "at_500_C": "By r²SCAN+rVV10, on bare Ge the precursor is taken up by reacting (GeCl₄ → GeCl₃* + Cl*), at about 10^2 s⁻¹. On SiO₂ the precursor is taken up by reacting (O–H* + GeCl₄ → O–GeCl₃* + HCl), at about 10^-3 s⁻¹. On SiO₂ part of that reaction's way has no calculated top, so the rate may be too high. Its calculated uptake is at least tenfold faster on bare Ge by all 4 methods."}, "run_times": {"about": "Measured hours of all the calculations that this pair draws on, most of which other records share. A card is a GPU.", "programs": ["dft", "dft", "PET-MAD-S 1.6.0", "simple-dftd3 1.7"], "r²SCAN+rVV10": {"core_hours": 121.06}, "rev-vdW-DF2": {"core_hours": 6.97}, "optB88-vdW": {"core_hours": 5.04}, "HSE06-D3(BJ)": {"core_hours": 37.53}, "ωB97M-V": {"core_hours": 25.46, "card_hours": 0.01}, "searches, and other runs": {"core_hours": 55.88, "card_hours": 0.06}}}